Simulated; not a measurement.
{"formula": "MoFe3", "space_group": "P4/mmm", "property": "magnetic ground state among collinear orders", "method": {"name": "r²SCAN", "program": "dft", "known_error": "On metals of V to Ni other than oxides and halides in our tests, it told rightly whether a magnet has a net moment or is an antiferromagnet in 82 of 96, made strong magnets' net moments 14% too large on average, and gave moments to 13 of 22 that have no magnetic order. Its competing phases and elements may have used any of our builds. Put on one zero, their energies agreed within 0.13 meV per atom in nine of ten, but about one magnetic run in fifty ended in another state."}, "notes": ["The moments are spins alone, and a site's is that within a sphere whose radius is about 0.4 of its atom's shortest bond.", "A label such as Fe1 counts that element's sites, in the structure's order.", "The polarisation is averaged over about 0.1 eV.", "Moments that are too large can reverse the polarisation's sign, as they do in iron.", "r²SCAN puts the magnetic metals Cr, Fe and Co too low in energy beside many of their compounds, so one that has been made can seem unstable, most of all where that element is among its competing phases.", "In our tests r²SCAN made most magnetic metals' net moments too large, a few by over half. A weak moment can be several times too large, and even a large one may not be real."], "caution": "Some of these results are doubtful; see the notes after them.", "structure": {"cell": {"a": 2.902, "c": 5.988}, "sites": [["Mo", "1a", 0, 0, 0], ["Fe", "1b", 0, 0, 0.5], ["Fe", "2h", 0.5, 0.5, 0.2661]], "relaxed_in": "r²SCAN", "starting_structure": "a calculated one from the Alexandria database"}, "values": {"magnetic_order": "ferromagnetic", "kind_of_order_is_decided_in_this_method": true, "net_moment_μB_per_formula_unit": 6.9, "magnetisation_T": 1.6, "site_moments_μB": {"Mo": -0.41, "Fe1": 2.77, "Fe2": 2.52}, "spin_polarisation_at_fermi_level_percent": 8, "list_of_orders": [{"order": "parallel spins", "energy_meV_per_magnetic_atom": 0}, {"order": "spins opposed in none of the Fe1–Fe2 pairs at 2.48 Å, none of the Fe2–Fe2 pairs at 2.80 Å and all at 3.18 Å", "energy_meV_per_magnetic_atom": 37}, {"order": "spins opposed in 1/4 of the Fe1–Fe2 pairs at 2.48 Å, none of the Fe2–Fe2 pairs at 2.80 Å and none at 3.18 Å", "energy_meV_per_magnetic_atom": 149}, {"order": "spins opposed in all of the Fe1–Fe2 pairs at 2.48 Å, none of the Fe2–Fe2 pairs at 2.80 Å and none at 3.18 Å", "energy_meV_per_magnetic_atom": 507}]}, "ground_state": {"method": "r²SCAN", "program": "dft", "energy_above_hull_meV_per_atom": 99}, "notes_on_the_results": {"notes": ["By their coarse meshes of k-points, the list's energies can be several meV off.", "The opposed moments on Mo are too small to count in the order's name, and over 0.5 μB they would make it ferrimagnetic.", "This is the lowest state found from 16 collinear starts. The list's distances and energies, per Fe, are from rougher runs with fewer k-points, on the structure relaxed from parallel spins. With the two compared states relaxed and with the full k-points, the best other state lies 35 meV per Fe higher. The list leaves out further states, from +233 up."]}}